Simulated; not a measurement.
{"film": "NiAl", "face": "NiAl(110)", "precursor": "Ni(dmap)2", "co_reactants": ["AlCl3", "H2"], "abbreviations": {"Hdmap": "1-dimethylamino-2-propanol, C5H13NO", "dmap": "1-dimethylamino-2-propoxide, C5H12NO"}, "about": "A calculated cycle of thermal atomic layer deposition (ALD), in growth on one face of the film itself, so it says nothing of nucleation on another material. Its values are calculated, and use a measurement only where they say so. The precursor and the process may never have been tried, and volatility wasn't calculated. * marks an adsorbed species, (g) a gas and (s) a solid. Formulas show which atoms are joined, and no multiple bonds.", "caveat": "In rev-vdW-DF2's tests of this slab with Cl, CO and an adatom, a finer k-mesh than the energies' moved an energy of adsorption by up to 0.02 eV (1.2%), a wider cell (where the site was the same) by 0.01 eV (1.1%), and more held layers by 0.04 eV (2.9%), where the percentages are of those energies' mean size.", "series": ["Thermal ALD on NiAl(110) with AlCl3 and then H2, in which the metal's precursor changes", "Thermal ALD on NiAl(110) from Ni(dmap)2, in which the co-reactant changes", "Thermal ALD from Ni(dmap)2 and AlCl3 and then H2, in which the film or its face changes"], "conditions": "Ni(dmap)2 at 10 Pa for 2 s, then AlCl3 at 100 Pa for 10 s, then H2 at 100 Pa for 10 s, each followed by 5 s in vacuum. Single AlCl3 units are in equilibrium with larger molecules, which are taken to land as such units with no barrier.", "method": {"slab": "The slab was cut from the crystal at rev-vdW-DF2's lattice (a = 2.881 Å), and is 6.2 Å thick, with its lowest 50% of atoms held and Al and Ni outermost. In rev-vdW-DF2 it had the lowest surface energy of 8 endings of 5 low-index faces that aren't polar, each in its smallest cell, at chemical potentials midway between those of the film's equilibria with its two neighbouring solids.", "dft": "Plane-wave PAW DFT in our DFT code. Each adsorbed fragment and each step was calculated alone on a slab about 11 to 14 Å wide. Learned potentials proposed poses and paths, and rev-vdW-DF2 gave the structures and the adsorbates' harmonic vibrations. r²SCAN+rVV10, optB88-vdW and RPBE are single points on those. optB88-vdW is close kin to rev-vdW-DF2, so their agreement shows little. RPBE has no dispersion, and can leave a molecule unbound on those structures, which acts as a false barrier to its landing, so its kinetics means little for bulky precursors.", "network": "The steps were listed by rule: the loss of each ligand, the scissions of small fragments, chosen transfers of H and of ligands, and the ways to volatile products. A step outside that list may be faster. A metal complex or silane that any of our cycles doses is taken only in the pose in which it lands, even where a step makes it on the face. Some have a form that is lower by 0.2 to about 2 eV, so such a step can be far too slow. A larger ligand breaks down only by the one or two routes that a rough search with the learned potential PET-MAD found easiest, and takes H in one order. That choice matters: for one Ru precursor, adding other cycles' carbon fragments cut the growth 7 to 600 times, and the precursor's own deposition thousands of times. The co-reactant by itself runs on all this cycle's steps, which depend on the precursor's ligands, so its own deposit, and whether growth counts as self-limited, can differ greatly between cycles on one face.", "rates": "Harmonic transition-state theory, on the adsorbates' own modes less a saddle's lowest, with those under 50 cm⁻¹ raised to that, and ideal gases with their full entropy. There's no tunnelling, and equivalent paths count once. Diffusion and a molecule's landing in its adsorbed state are assumed to have no barrier. An atom joins or leaves a solid, with no barrier, as a bare adatom. On a flat face a lone one usually lies well above the solid, so the last ligand may leave more easily at a real step or island. A metal atom can also do so with one of the face's O, as at a kink, and in a further run with one halogen. Either can give etching, which may or may not be real. Where DFT's layers of a compound film's own elements, or of Al or Zn, gather into islands, atoms also pass straight between those and the solids, which can speed etching as well as growth, though a step's values are a lone adatom's. Other atoms first have to leave theirs.", "simulation": "Our own mean-field rate equations, with 15 sites a nm² and nothing fitted to measurements, ran from the clean face for up to 100 cycles. Residues can go on building up for thousands, so even a growth that isn't marked as still changing may later fall, or stop. By-products never return, one with a metal, Si or B but no C or H leaves no faster than its vapour pressure in that functional allows (where it isn't also a reactant, and the calculated solids and 100 Pa of O2 can make it up; RPBE's is often many powers of ten above the others', and can give false etching), and the face keeps its structure. In a cycle, residues stay on top and block the face, and a solid that their chemical potentials favour is only noted. The precursor was also run by itself, on the steps that all its cycles on this face share, and once more with its metal's carbides, nitrides, oxides and phosphides free to grow and one atomic layer of the film within reach. Any carbon of its own can also become graphite, with no barrier, in a third such run, and in no other. In those three its own O, and its N except on a nitride, are crowded as its other fragments are. No other solid has a surface of its own, so the model can miss the growth of an oxide that ends a real window. The cycles ended sooner only where they repeated exactly, or were very slow to integrate. Any others are marked as still changing if their deposit varied by over 5% plus 0.005 atoms a nm² in the last 30, unless they swing. A swing's mean can depend on the time steps. The metal and each calculated compound of the film's two elements can grow, with no barrier to nucleation or to mixing, though a bare metal atom reaches a compound only through its pure solid, and one atomic layer of the earlier film can react in each cycle, or in the whole of a reactant's run by itself. Many windows rest on that depth. Bare foreign adatoms that are under 1e-20 a site name no solid, unless the face also holds islands of them, or bare carbon chains.", "crowding": "A fragment's binding weakens as in DFT's layers of it, or of one with the same two or more atoms other than H, and steeply beyond the densest, which a small cell can make too sharp for a large ligand. Any other, and NH3, is raised by the layer's spreading pressure times its van der Waals footprint, and if it's volatile by at most its binding. Any attraction in DFT's layers is left out, unless single atoms gather into islands. A gas with a calculated vapour pressure counts as volatile above 1e-4 Pa, a sharp switch that can itself start or stop the growth. Only this cycle's own layers lend their curves, so another cycle on this face may crowd the same fragment differently. A molecule that may lie on top of the layer takes almost no room, so one that evaporates slowly can pile up past a layer. A metal complex's saddle is raised as its reactants are, and any other by the mean of its two sides. There are no hydrogen bonds between unlike species, so NH3 and H2O are hindered too much. In 5678 of our rev-vdW-DF2 calculations of a fragment or a saddle in a layer of another, made after this rule was chosen, the mean rise was 0.52 eV, and 0.80 eV by this rule, whose mean error was 0.50 eV (77% of the rises' mean size). 40% of those layers were of O, CO, Cl or F, and 75% on pure metals. A full layer can jam, since a step's products need their whole size in it, which can give a false lack of growth. Growth can be very sensitive to those sizes: making one residue 7% smaller cut one cycle's a hundredfold, and giving fragments that differ only in H their own sizes, in place of one, moved some onsets by over 200 K, in several functionals alike. The model also assumes that H crowds only H, that bare metal atoms crowd only each other, that a co-reactant's own O, N, halogen, Si, B, Al or Zn species crowd only each other (but for O beside a halide or oxide precursor), and that all the rest crowd each other. In DFT's layers those groups do crowd each other. The assumption stands in for a real layer's defects and for reactions on top of it, so the groups' amounts can add up to more than a real face holds. One further run has a single group. Where a layer was calculated in two cells, and its lone fragment binds more strongly in the wider one than in the narrower, that gain is left out, as is any smaller repulsion."}, "checks_against_measurements": ["This model missed our pass mark against published processes (70% of each outcome right, and temperatures within 50 K, better than guessing their median and 75% in order). So did an earlier version, whose cases guided its changes. It ran at its own doses, on flat faces, and is fitted to no case, but wasn't built blind to any. Growth counted, self-limited or not, at any temperature that the paper tried, unless one foreign solid stayed favoured. The figures are rev-vdW-DF2's. Its new cases are too few for a pass. Of 6 processes that grew the metal, it grew it in 3, but all of those are just old cases with one more dose. In 6 that grew an oxide or a nitride, it grew no metal, but nothing else either. For 7 precursors, its temperatures of decomposition were a mean 219 K from the published ones (42% of the absolute temperature; +162 K with its sign), or 120 K (23%; +40 K) if their carbon can become graphite, against 85 K for guessing their median. Many of the published ones are only upper bounds, and one is disputed. On the old cases, which are no test of the changes, it grew the metal in 19 of the 24 that did (RPBE in 4, and rev-vdW-DF2 in 2 if every adsorbate crowds every other), and wrongly in 3 of the 11 that didn't. It was off by 78 K (16%; +58 K) in 18 lowest reported temperatures of growth, against 47 K for guessing, and by 267 K (50%; +255 K) in 8 of decomposition, or 126 K (24%; +37 K) with graphite, against 86 K. Temperatures outside 50 to 650 °C count as those ends, and without graphite 9 of the 15 precursors didn't decompose below 650 °C. Most of the processes that grew the metal burn the ligands of Ru, Rh or Ir, and none confirms the model's growth from a chloride, or of a silicide or an aluminide.", "Against the tabulated enthalpies of 26 whole reactions of 12 precursors (halides, carbonyls and RuO₄), for each molecule of precursor, the mean absolute error was 1.57 eV (47% of the mean size) in rev-vdW-DF2, 1.59 (47%) in r²SCAN+rVV10, 1.94 (57%) in optB88-vdW and 1.76 (52%) in RPBE. Every one was too far uphill in every method, so the methods' spread doesn't show this error. VASP repeated three of them in all but RPBE, and was a further 0.05 to 0.36 eV uphill (2% to 13% of the error). In rev-vdW-DF2, 93 differences between them of over 0.3 eV (5.1 on average) were 15% off, and 95% had the right sign. So rev-vdW-DF2 missed our pass mark (0.5 eV and 15%). For 3 that burn two precursors' ligands, the mean absolute error was 5.53 eV (8.9% of the mean size) in rev-vdW-DF2, 4.46 (7.1%) in r²SCAN+rVV10, 5.67 (9.1%) in optB88-vdW and 4.88 (7.8%) in RPBE. So rev-vdW-DF2 missed our pass mark (the same).", "Against 15 barriers of small molecules on Ru, Rh, Ir and NiAl, derived from measurements (three are those of functionals that match molecular beams, one of them RPBE), the mean absolute error was 0.41 eV (46% of the mean size) in rev-vdW-DF2, 0.50 (55%) in r²SCAN+rVV10, 0.35 (39%) in optB88-vdW and 0.16 (18%) in RPBE. On average rev-vdW-DF2 put the 7 from the gas 0.56 eV (77%) too low, the 5 splittings on the surface 0.29 eV (31%) too low and the 3 recombinations 0.28 eV (22%) too high. In rev-vdW-DF2, 29 differences between them of over 0.2 eV (0.87 on average) were 58% off, and 86% had the right sign. So rev-vdW-DF2 missed our pass mark (0.2 eV and 25%, with differences under 50% off and 85% right in sign). RPBE met it. Trends between faces are barely tested. No measured case had a halogen, a precursor or a large ligand, or was on Mo or a silicide.", "Against 9 binding energies of H, O and small molecules on Ru, Rh and Ir, derived from measurements, the mean absolute error was 0.33 eV (29% of the mean size) in rev-vdW-DF2, 0.49 (43%) in r²SCAN+rVV10, 0.33 (29%) in optB88-vdW and 0.29 (25%) in RPBE. In rev-vdW-DF2, all of them were too strong. RPBE's error is mostly that of NH₃ and two alkanes, which it binds too weakly or not at all. In rev-vdW-DF2, 7 differences between them of over 0.2 eV (0.61 on average) were 25% off, and 100% had the right sign. So rev-vdW-DF2 missed our pass mark (0.2 eV and 25%, with differences under 50% off and 85% right in sign). Trends between faces are barely tested. No measured case had a halogen, a precursor or a large ligand, or was on Mo or a compound."], "this_network": {"fragments": 93, "steps": {"with a saddle": 138, "with no saddle on their lowest proposed path": 3, "with an estimated top": 2, "dropped, since a fragment of theirs falls apart by itself": 2}, "layers": 21}, "how_steps_are_given": "All are for the bare face, and count from reactants that lie apart, so crowding changes them. A rate is the constant times each reactant's coverage, and a landing's is for one site at its dose's pressure. The lists of fastest steps rank only scissions, chosen transfers and desorption, and not additions or most other reverse steps, which may be faster.", "cycle": {"simulation": "rev-vdW-DF2's at 300 °C", "outcome": "self-limited growth, off the film's composition, with solid Al2O3 favoured", "its last cycle's balance for each Ni atom, to two figures, without traces but with side reactions, which an endless supply of gas can make huge": "Ni(dmap)2(g) + 0.14 [AlCl3]2(g) + 0.062 AlCl3(g) + 0.19 H2(g) → 0.0088 Ni5Al3(s) + 0.32 Ni3Al(s) + 0.68 Hdmap(g) + 1.3 CH3N(CH3)CH2C(CH3)O(g) + HCl(g)", "route": "One closed route along that cycle's net flows, for one unit of Ni3Al. Others run beside it, so its net reaction needn't be the balance.", "net": {"reaction": "3 Ni(dmap)2(g) + 1/2 [AlCl3]2(g) + 3/2 H2(g) → Ni3Al(s) + 3 Hdmap(g) + 3 CH3N(CH3)CH2C(CH3)O(g) + 3 HCl(g)", "electronic energy, and free energy at 200, 300 and 400 °C with each gas at 1 bar, in eV": {"rev-vdW-DF2": [2.23, -2.27, -3.15, -4.02], "r²SCAN+rVV10": [3.26, -1.24, -2.12, -2.99], "optB88-vdW": [2.98, -1.52, -2.4, -3.27], "RPBE": [-0.04, -4.54, -5.42, -6.29]}, "by_other_methods": {"about": "Enthalpy at 298 K, partly from measurement. The gases and the solid's free atoms are in each method, in Gaussians, with rev-vdW-DF2's vibrations. The atoms condense by their elements' measured enthalpies of sublimation (CRC Handbook, 2000), and a compound forms from its elements in rev-vdW-DF2. It has no spin–orbit coupling, whose lowering of a heavy atom would put deposition further downhill. No rate or simulation uses it. Against the tabulated enthalpies of 12 reductions of gaseous halides and oxides by H₂, the mean absolute error was 0.46 eV (20% of the mean size) in ωB97M-V, 0.55 (23%) in ωB97M(2) and 0.35 (15%) in CCSD(T). So ωB97M-V missed our pass mark (0.5 eV and 15%). On the 26 reactions by which the slabs' methods were checked, the mean absolute error was 0.72 eV (21% of the mean size) in ωB97M-V, 0.85 (25%) in ωB97M(2) and 0.32 (9.4%) in CCSD(T). On the 3 that burn ligands, the mean absolute error was 1.68 eV (2.7% of the mean size) in ωB97M-V, 1.68 (2.7%) in ωB97M(2) and 0.32 (2.1%) in CCSD(T) (on the 1 that gave a value). No scored case had Rh or Ir. The double hybrid ωB97M(2) can break down on Ni and Co complexes: it gives 4.0 eV for Ni(CO)4 → Ni + 4 CO, over twice CCSD(T)'s 1.9. No scored case had Co.", "enthalpy_at_25_°C_eV": {"CCSD(T)": 4.11, "ωB97M-V": 1.77, "ωB97M(2)": 4.66}}}, "doses": [{"dose": "Ni(dmap)2", "sum": "3 Ni(dmap)2(g) → 3 Ni(s) + 3 Hdmap(g) + 3 CH3N(CH3)CH2C(CH3)O(g)", "steps": [{"step": "Ni(dmap)2(g) → Ni(dmap)2*", "times": "3", "rev-vdW-DF2": [-2.03, 0.0, 3.7, 3.7, 3.6], "r²SCAN+rVV10": [-2.5, 0.0, 3.7, 3.7, 3.6], "optB88-vdW": [-2.34, 0.0, 3.7, 3.7, 3.6], "RPBE": [-0.29, 0.0, 1.4, 1.1, 0.9]}, {"step": "Ni(dmap)2* + H* → Ni(dmap)* + Hdmap*", "times": "3", "note": "Its top isn't a converged saddle, but is held where a learned potential's was.", "rev-vdW-DF2": [-0.63, 0.47, 9.6, 10.4, 10.9], "r²SCAN+rVV10": [-0.05, 1.07, 3.1, 5.0, 6.4], "optB88-vdW": [-0.51, 0.57, 8.5, 9.4, 10.1], "RPBE": [-0.94, 0.54, 8.9, 9.8, 10.4], "log10_prefactor": 14.5}, {"step": "Ni(dmap)* → Ni* + dmap*", "times": "3", "rev-vdW-DF2": [0.48, 0.83, 4.9, 6.4, 7.4], "r²SCAN+rVV10": [0.64, 0.94, 3.7, 5.4, 6.6], "optB88-vdW": [0.46, 0.81, 5.1, 6.5, 7.5], "RPBE": [0.75, 0.94, 3.7, 5.4, 6.6], "bonds_at_the_saddle": "Ni–N 2.71 Å", "log10_prefactor": 13.7}, {"step": "Hdmap* → Hdmap(g)", "times": "3", "rev-vdW-DF2": [1.1, 1.1, 6.5, 8.4, 9.7], "r²SCAN+rVV10": [1.21, 1.21, 5.3, 7.4, 8.8], "optB88-vdW": [1.22, 1.22, 5.2, 7.3, 8.8], "RPBE": [0.12, 0.12, 13.0, 13.1, 13.1], "log10_prefactor": 18.0}, {"step": "dmap* → CH3N(CH3)CH2C(CH3)O* + H*", "times": "3", "rev-vdW-DF2": [0.56, 1.2, 1.7, 3.6, 5.0], "r²SCAN+rVV10": [0.49, 1.2, 1.7, 3.7, 5.1], "optB88-vdW": [0.65, 1.3, 0.6, 2.8, 4.3], "RPBE": [0.83, 1.3, 0.6, 2.8, 4.3], "bonds_at_the_saddle": "C–H 1.73 Å", "log10_prefactor": 14.2}, {"step": "CH3N(CH3)CH2C(CH3)O* → CH3N(CH3)CH2C(CH3)O(g)", "times": "3", "rev-vdW-DF2": [1.59, 1.59, 4.2, 7.0, 8.9], "r²SCAN+rVV10": [1.77, 1.77, 2.3, 5.4, 7.6], "optB88-vdW": [1.7, 1.7, 3.0, 6.0, 8.1], "RPBE": [-0.18, 0.0, 13.0, 13.1, 13.1], "log10_prefactor": 21.0}, {"step": "Ni* → Ni(s)", "times": "3", "reaction_energy_eV": {"rev-vdW-DF2": -0.96, "r²SCAN+rVV10": -1.2, "optB88-vdW": -0.92, "RPBE": -0.87}}]}, {"dose": "AlCl3", "sum": "3 Ni(s) + 1/2 [AlCl3]2(g) → Ni3Al(s) + 3 Cl*", "steps": [{"step": "[AlCl3]2(g) → 2 AlCl3*", "times": "1/2", "rev-vdW-DF2": [-2.12, 0.0, 4.6, 3.9, 2.5], "r²SCAN+rVV10": [-2.22, 0.0, 4.7, 4.5, 3.7], "optB88-vdW": [-2.17, 0.0, 4.7, 4.1, 2.8], "RPBE": [-0.65, 0.0, 2.6, 1.1, 0.0]}, {"step": "AlCl3* → AlCl2* + Cl*", "rev-vdW-DF2": [0.25, 0.35, 9.1, 9.7, 10.2], "r²SCAN+rVV10": [0.15, 0.31, 9.5, 10.1, 10.5], "optB88-vdW": [0.33, 0.4, 8.5, 9.3, 9.8], "RPBE": [0.35, 0.47, 7.9, 8.7, 9.3], "bonds_at_the_saddle": "Al–Cl 2.91 Å", "log10_prefactor": 12.8}, {"step": "AlCl2* → AlCl* + Cl*", "rev-vdW-DF2": [0.41, 0.45, 7.8, 8.6, 9.2], "r²SCAN+rVV10": [0.33, 0.43, 8.1, 8.8, 9.4], "optB88-vdW": [0.46, 0.48, 7.5, 8.4, 9.0], "RPBE": [0.5, 0.54, 6.9, 7.9, 8.6], "bonds_at_the_saddle": "Al–Cl 3.14 Å", "log10_prefactor": 12.6}, {"step": "AlCl* → Al* + Cl*", "rev-vdW-DF2": [1.08, 1.11, 0.6, 2.6, 4.1], "r²SCAN+rVV10": [1.2, 1.29, -1.3, 1.1, 2.7], "optB88-vdW": [1.1, 1.12, 0.4, 2.5, 4.0], "RPBE": [1.43, 1.47, -3.2, -0.5, 1.4], "bonds_at_the_saddle": "Al–Cl 3.38 Å", "log10_prefactor": 12.4}, {"step": "3 Ni(s) + Al* → Ni3Al(s)", "reaction_energy_eV": {"rev-vdW-DF2": -1.93, "r²SCAN+rVV10": -1.96, "optB88-vdW": -1.88, "RPBE": -2.0}}]}, {"dose": "H2", "sum": "3/2 H2(g) + 3 Cl* → 3 HCl(g)", "steps": [{"step": "H2(g) → H2*", "times": "3/2", "rev-vdW-DF2": [-0.04, 0.0, 5.8, 5.7, 5.7], "r²SCAN+rVV10": [-0.04, 0.0, 5.8, 5.7, 5.7], "optB88-vdW": [-0.05, 0.0, 5.8, 5.7, 5.7], "RPBE": [0.01, 0.01, 5.8, 5.7, 5.7]}, {"step": "H2* → 2 H*", "times": "3/2", "note": "Its top is the highest of several saddles.", "rev-vdW-DF2": [-0.57, 0.21, 8.8, 9.0, 9.2], "r²SCAN+rVV10": [-0.86, 0.01, 10.9, 10.8, 10.7], "optB88-vdW": [-0.44, 0.33, 7.5, 8.0, 8.3], "RPBE": [-0.36, 0.38, 6.9, 7.5, 7.9], "bonds_at_the_saddle": "H–H 1.26 Å", "log10_prefactor": 10.9}, {"step": "Cl* + H* → HCl*", "times": "3", "rev-vdW-DF2": [1.12, 1.27, 1.0, 3.3, 4.9], "r²SCAN+rVV10": [1.4, 1.53, -1.8, 1.0, 3.0], "optB88-vdW": [1.07, 1.26, 1.1, 3.4, 5.0], "RPBE": [0.75, 1.06, 3.2, 5.1, 6.5], "bonds_at_the_saddle": "Cl–H 1.49 Å", "log10_prefactor": 14.4}, {"step": "HCl* → HCl(g)", "times": "3", "rev-vdW-DF2": [0.23, 0.23, 11.6, 11.9, 12.1], "r²SCAN+rVV10": [0.24, 0.24, 11.6, 11.9, 12.1], "optB88-vdW": [0.27, 0.27, 11.2, 11.6, 11.9], "RPBE": [0.0, 0.0, 13.0, 13.1, 13.1], "log10_prefactor": 14.0}]}]}, "competing_reactions": {"fastest_steps_of_each_reactant_and_ligand": {"Ni(dmap)2*": [{"step": "Ni(dmap)2* + H* → Ni(dmap)* + Hdmap*", "values": "as above"}, {"step": "Ni(dmap)2* → Ni(dmap)* + dmap*", "note": "Its top is the highest of several saddles.", "rev-vdW-DF2": [-1.38, 4.5, 5.8, 6.8], "r²SCAN+rVV10": [-0.97, 1.1, 0.6, 2.6, 4.0], "optB88-vdW": [-1.29, 0.79, 3.9, 5.3, 6.3], "RPBE": [-1.08, 0.78, 4.0, 5.4, 6.5], "bonds_at_the_saddle": "Ni–O 1.93 Å", "log10_prefactor": 12.3}, {"step": "Ni(dmap)2* → Ni(CH3N(CH3)CH2C(CH3)O)(dmap)* + H*", "rev-vdW-DF2": [-0.59, 1.31, 0.3, 2.4, 4.0], "r²SCAN+rVV10": [-0.41, 1.27, 0.7, 2.8, 4.3], "optB88-vdW": [-0.4, 1.44, -1.0, 1.4, 3.1], "RPBE": [0.15, 1.71, -3.9, -1.0, 1.0], "bonds_at_the_saddle": "C–H 1.67 Å", "log10_prefactor": 14.0}, {"step": "Ni(dmap)2* → Ni(dmap)2(g)", "rev-vdW-DF2": [2.03, 2.03, -3.2, 0.3, 2.8], "r²SCAN+rVV10": [2.5, 2.5, -8.2, -3.8, -0.7], "optB88-vdW": [2.34, 2.34, -6.5, -2.4, 0.5], "RPBE": [0.29, 0.29, 13.0, 13.1, 13.1], "log10_prefactor": 18.2}], "AlCl3*": [{"step": "AlCl3* → AlCl2* + Cl*", "values": "as above"}, {"step": "AlCl3* → AlCl3(g)", "rev-vdW-DF2": [1.69, 1.69, -0.9, 2.0, 4.1], "r²SCAN+rVV10": [1.83, 1.83, -2.4, 0.8, 3.0], "optB88-vdW": [1.73, 1.73, -1.4, 1.6, 3.7], "RPBE": [0.78, 0.78, 8.7, 10.0, 10.8], "log10_prefactor": 16.9}], "H2*": [{"step": "H2* → H2(g)", "rev-vdW-DF2": [0.04, 0.04, 11.8, 11.7, 11.6], "r²SCAN+rVV10": [0.04, 0.04, 11.8, 11.7, 11.6], "optB88-vdW": [0.05, 0.05, 11.6, 11.6, 11.5], "RPBE": [-0.01, 0.0, 12.3, 12.1, 11.9], "log10_prefactor": 12.0}, {"step": "H2* → 2 H*", "values": "as above"}], "dmap*": [{"step": "dmap* → CH3N(CH3)CH2C(CH3)O* + H*", "values": "as above"}]}, "the_precursor_alone": {"about": "One dose and purge of the precursor on the clean face at 400 °C, in rev-vdW-DF2's simulation.", "gases_given_off_less_taken_up_per_nm2": {"CH3N(CH3)CH2C(CH3)O(g)": 17000, "Ni(dmap)2(g)": -16000, "Hdmap(g)": 15000, "H2(g)": 1200, "CH3CCH(g)": 6.4, "C2H2(g)": 1.8}, "left_on_each_nm2": {"O*": 7.7, "C2*": 0.39}, "one_of_its_routes": "Ni(dmap)2(g) → Ni(s) + Hdmap(g) + CH3N(CH3)CH2C(CH3)O(g)", "steps": [{"step": "Ni(dmap)2(g) → Ni(dmap)2*", "values": "as above"}, {"step": "Ni(dmap)2* + H* → Ni(dmap)* + Hdmap*", "values": "as above"}, {"step": "Ni(dmap)* → Ni* + dmap*", "values": "as above"}, {"step": "Hdmap* → Hdmap(g)", "values": "as above"}, {"step": "dmap* → CH3N(CH3)CH2C(CH3)O* + H*", "values": "as above"}, {"step": "CH3N(CH3)CH2C(CH3)O* → CH3N(CH3)CH2C(CH3)O(g)", "values": "as above"}, {"step": "Ni* → Ni(s)", "values": "as above"}]}, "by_thermodynamics": {"Ni(dmap)2": {"reaction": "59/6 NiAl(s) + Ni(dmap)2(g) → 13/6 Ni5Al3(s) + 2/3 Al2O3(s) + 2 AlN(s) + 4 C(s) + 6 CH4(g)", "electronic energy, and free energy at 200, 300 and 400 °C with each gas at 1 bar, in eV": {"rev-vdW-DF2": [-13.18, -16.65, -17.25, -17.84], "r²SCAN+rVV10": [-13.57, -17.03, -17.64, -18.23], "optB88-vdW": [-14.14, -17.61, -18.21, -18.8], "RPBE": [-12.12, -15.58, -16.19, -16.78]}}, "AlCl3": {"reaction": "AlCl3(g) → 1/2 [AlCl3]2(g)", "electronic energy, and free energy at 200, 300 and 400 °C with each gas at 1 bar, in eV": {"rev-vdW-DF2": [-0.63, -0.22, -0.14, -0.06], "r²SCAN+rVV10": [-0.72, -0.3, -0.23, -0.15], "optB88-vdW": [-0.65, -0.24, -0.16, -0.08], "RPBE": [-0.46, -0.05, 0.03, 0.11]}}, "H2": "none"}, "decomposition_in_the_gas": {"method": "Single points in Gaussian bases in our DFT code, on PBE0-D3(BJ) structures, for the single steps that a search with the learned potential OrbMol-v2 found likeliest. Saddles have transition-state theory's rates, and bonds that break without one a ceiling, from rejoining at every collision. The rates are for 10 Pa of the vapour in 100 Pa of N2, and are forward ones alone, so less is lost where the products rejoin. Surfaces, chains and routes of several steps aren't counted, and can be far faster. Against 5 measured rates of silanes' and aluminium alkyls' eliminations at high pressure, the rates were off by a mean factor of 18.1 in ωB97M-V, 19.8 in PBE0-D3(BJ) and 86.0 in r²SCAN-D4. As free-energy barriers, in ωB97M-V, 8 differences between them of over 0.2 eV (0.68 on average) were 29% off, and 100% had the right sign. So ωB97M-V missed our pass mark (tenfold, with differences under 50% off and 85% right in sign). No transition metal's rate was checked, nor the slowing at low pressure. These rates aren't in the simulation.", "Ni(dmap)2": {"fastest_at_400_°C": "Ni(dmap)2 → NiH(dmap) + CH3N(CH3)CH2C(CH3)O", "doubts": ["Some of these results are doubtful; see the notes after them."], "log10 of the calculated channels' forward rate per second at 200, 300 and 400 °C": {"ωB97M-V": [-4.7, -1.4, 0.9], "PBE0-D3(BJ)": [-3.3, -0.3, 1.9], "r²SCAN-D4": [-3.3, 0.2, 2.5], "ωB97M(2)": [-8.7, -3.2, 0.1], "CCSD(T)": [-6.8, -1.6, 0.8]}, "notes_on_the_results": {"doubts": ["The total lacks Ni(dmap)2 → Ni(dmap)(CH3) + CH3N(CH3)CH2CHO, which has no rate but may be faster.", "The fastest channel, Ni(dmap)2 → NiH(dmap) + CH3N(CH3)CH2C(CH3)O, needs a change of spin, so its real rate may be lower by many powers of ten.", "ωB97M-V's energy of Ni(dmap)2 → NiH(dmap) + CH3N(CH3)CH2C(CH3)O is 44 kJ/mol below CCSD(T)'s 293 (both electronic), so the main value is unsure.", "The energy of Ni(dmap)2 → NiH(dmap) + CH3N(CH3)CH2C(CH3)O by ωB97M(2) lies 49 kJ/mol outside the other functionals' 243 to 262 (all electronic). Either side may be wrong."]}}, "AlCl3": {"fastest_at_400_°C": "AlCl3 → AlCl2 + Cl", "log10 of a ceiling on the calculated channels' forward rate per second at 200, 300 and 400 °C": {"ωB97M-V": [-40.4, -30.4, -24.0], "PBE0-D3(BJ)": [-38.6, -28.8, -22.6], "r²SCAN-D4": [-38.8, -29.1, -22.9], "ωB97M(2)": [-39.3, -29.6, -23.4], "CCSD(T)": [-39.3, -29.6, -23.4]}, "notes_on_the_results": {"doubts": ["The splitting of Al2Cl6 isn't counted as decomposition. In ωB97M-V, 0.134% of the formula units in 10 Pa are single AlCl3 at 100 °C, and 99.8% at 400 °C. The total lacks their reactions with each other, and the oligomers' own channels."]}}, "H2": {"fastest_at_400_°C": "H2 → 2 H", "log10 of a ceiling on the calculated channels' forward rate per second at 200, 300 and 400 °C": {"ωB97M-V": [-39.8, -31.6, -25.8], "PBE0-D3(BJ)": [-38.0, -30.1, -24.5], "r²SCAN-D4": [-39.4, -31.3, -25.6], "ωB97M(2)": [-39.8, -31.6, -25.8], "CCSD(T)": [-40.2, -31.9, -26.1]}}}}, "simulated_growth": {"about": "Simulated every 25 °C. Growth is the metal's atoms a nm² in the last cycle, and counts from 0.15. It's unlimited, as in chemical vapour deposition, if it's over 30 or if a dose of the precursor by itself still deposits over a quarter as much after 200 to 1,900 s of it, on the shared steps, which lack any traps or routes that this cycle's add. That deposit may then still be changing, by tenfold or more. What one reactant deposits otherwise is named at about that share, and etching is a net loss of the metal. Such rates assume an endless supply of gas. Self-limited growth needn't be saturated, since the cycle may clear the residues that stop a reactant by itself. A window is where growth is self-limited, the metal's share of the deposit is within 9 at.% of the film's, the precursor doesn't go on depositing with its residues, and no foreign solid is named. One is named only if it's favoured at the end of every dose (in unlimited growth, of the precursor's), among the elements and the incomplete set of compounds, nearly all binary, that were calculated. The face also has to hold over one atom a nm² of each of its foreign elements, even if only in whole ligands, so a solid may be favoured within a window too. Of several, the one that gains most for each of its atoms is named, though another may be more stable. All four functionals put every checked deposition from a halide, a carbonyl or RuO4 too far uphill, by about half of its enthalpy's mean size, so a lack of growth, or etching, may be false even where they agree.", "doubt": "Any metal from the precursor by itself grows at this compound face's rates, though it would soon cover the face, so such growth may be false. The precursor's carbon has no sink in the model's main runs, so any that stays shuts the face, and limits the growth by assumption. A lack of deposition by the precursor alone, or a window's upper end, is therefore no sign that it's stable. In the other limit, if its carbon can also become graphite with no barrier, which may be too easy, the precursor alone first goes on depositing at 75 °C in rev-vdW-DF2. Only bare C atoms and chains become graphite, so any other fragments can jam the face, and delay that by over 100 K. Only thresholds tell the two apart, so it may still rise in step with the dose. Near or below the simulated amounts of O*, DFT's layers rebuild the face or react, so their saturation is unsure, and a real face may go on reacting.", "rev-vdW-DF2": {"°C": [100, 150, 200, 250, 350, 400], "Ni in a cycle": [0.059], "Al in a cycle": [0, 0, 2.8], "still_changing_in_the_last_cycle": "125 to 300 °C", "earlier_cycles_that_did_grow_where_the_last_doesn't,_if_ten_or_more": {"100 °C": 17}, "C left in broken ligands by its first dose": [0, 5.5, 4.1]}, "r²SCAN+rVV10": {"°C": [100, 150, 200, 250, 350, 400], "Al in a cycle": [0, 0, 0, 0.23], "Ni from the precursor alone, with no sink for its carbon": [0, 0, 0], "still_changing_in_the_last_cycle": "50 to 75, 150 and 200 to 325 °C", "earlier_cycles_that_did_grow_where_the_last_doesn't,_if_ten_or_more": {"75 °C": 10, "150 °C": 18, "175 °C": 31}, "C left in broken ligands by its first dose": [0.0052, 9.4], "at_175_°C_where_the_cycles_give_no_growth": {"most_limiting_step": "Ni(dmap)2* → Ni(CH3N(CH3)CH2C(CH3)O)(dmap)* + H*, in the dose and purge of Ni(dmap)2. Its barrier on the bare face is 1.27 eV. Made ten times faster both ways, it raises the growth a few cycles later from 0.051 to 0.23, the most of 28 tried that pile up no residue. Over the last 20 of 200 more cycles the mean growth is 0.21 with that haste, and 0.046 without."}}, "optB88-vdW": {"outcomes": {"50 to 75 °C": "no growth of NiAl, with solid Al2O3 favoured", "100 °C": "self-limited growth, off the film's composition, with solid Al2O3 favoured", "125 to 225 °C": "unlimited growth, off the film's composition, with solid C favoured", "250 to 275 °C": "unlimited growth, off the film's composition, with solid Al2O3 favoured", "300 to 525 °C": "self-limited growth, off the film's composition, with solid Al2O3 favoured", "550 to 575 °C": "self-limited growth, off the film's composition", "600 to 650 °C": "unlimited growth, off the film's composition"}, "°C": [100, 150, 200, 250, 350, 400], "Ni in a cycle": [0.43], "Al in a cycle": [0, 0, 0.48], "still_changing_in_the_last_cycle": "75 and 275 to 450 °C", "C left in broken ligands by its first dose": [0, 0.87, 5.7, 3.6], "at_75_°C_where_the_cycles_give_no_growth": {"left_on_each_nm2": {"Cl*": 8.6, "dmap*": 4.1}, "most_limiting_step": "dmap* + H* → Hdmap*, in the dose and purge of H2. Its barrier on the bare face is 1.11 eV. Made ten times faster both ways, it raises the growth a few cycles later from 0.067 to 0.29, the most of 9 tried that pile up no residue. Over the last 20 of 200 more cycles the mean growth is 0.29 with that haste, and 0.067 without."}}, "RPBE": {"°C": [100, 150, 200, 250, 350, 400], "Ni in a cycle": [0, 0, 0, 0, 0, 0], "Al in a cycle": [0, 0, 0, 0, 0], "Ni from the precursor alone, with no sink for its carbon": [0, 0, 0, 0, 0, 0, 0], "Ni from the precursor alone, if its residues can form solids, and its carbon graphite, with no barrier": [0, 0, 0, 0, 0, 0, 0], "still_changing_in_the_last_cycle": "350 and 400 to 425 °C", "where_the_film_loses_almost_only_Al,_which_can't_last": "325 and 375 °C", "C left in broken ligands by its first dose": [0, 0, 0, 0, 0, 0, 0]}}, "one_simulated_cycle": {"about": "Only the largest amounts are given.", "doses": [{"dose": "Ni(dmap)2", "gases_given_off_less_taken_up": {"CH3N(CH3)CH2C(CH3)O(g)": 3.3, "H2(g)": 0.8}, "left_after_its_purge": {"O*": 8.6, "Ni*": 0.94}, "change_in_solids": {"Ni3Al(s)": 0.27, "Ni5Al3(s)": -0.085}}, {"dose": "AlCl3", "gases_given_off_less_taken_up": {"[AlCl3]2(g)": -0.35, "AlCl3(g)": -0.19}, "left_after_its_purge": {"O*": 8.6, "Cl*": 2.7, "Ni*": 0.054}, "change_in_solids": {"Ni3Al(s)": 0.48, "Ni5Al3(s)": 0.13}}, {"dose": "H2", "gases_given_off_less_taken_up": {"HCl(g)": 2.6, "AlCl3(g)": 0.034}, "left_after_its_purge": {"O*": 8.6, "Ni*": 0.059}, "change_in_solids": {"Ni3Al(s)": 0.037, "Ni5Al3(s)": -0.023}}]}, "simulated_window_up_to_400_°C": {"rev-vdW-DF2": "none", "r²SCAN+rVV10": "none", "optB88-vdW": "none", "RPBE": "none", "agreement": "No functional has one.", "rev-vdW-DF2, if every adsorbate crowds every other": "none", "rev-vdW-DF2, if a metal atom can join or leave the film with one halogen, as at a kink": "none", "self-limited growth, without the window's other conditions": {"rev-vdW-DF2": "50 to 75 and 250 to 400 °C", "r²SCAN+rVV10": "200 to 400 °C", "optB88-vdW": "100 and 300 to 400 °C", "RPBE": "none"}}}